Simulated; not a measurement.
{"formula": "Co2CuGe2", "space_group": "Pmma", "property": "orbital make-up of the electronic states", "method": {"name": "r²SCAN, with Löwdin's projections of the states", "program": "our DFT code", "known_error": "In our tests on 61 crystals, our DFT code and VASP agreed within 0.05 eV on a centre and 1 point on a share nine times in ten, but another choice of orbitals often changes a share by 10 to 60% of itself, and typically moves a centre by 0.1 eV, or by 0.3 for an early metal's d and 0.7 for a metal's p."}, "notes": ["Our DFT code projects the states on free atoms' orbitals, made orthogonal by Löwdin's method, and our own script averages over energy, so counts and shares are approximate.", "A shell's centre is the mean energy of the middle 80% of its filled states, over all its element's atoms, and its marks are the means around their 10% and 90% points. Its count includes its share of the bonds, so a formally empty shell has one too.", "Energies are from the Fermi level, and states are counted down to −12 eV, or −17 for Ge 4s and Ge 4p. A shell may have gaps between its marks, so its centre is a mean and needn't be a level. Weight in a distant band can pull a mark far out, and the centre too.", "Densities of states are of both spins, and are converged to about 5%, except beside narrow peaks and in dips. Those at the Fermi level are averaged over about 0.1 eV, so beside a steep edge they take in its tail.", "The rest of the states lies in shells that aren't named, such as most elements' outer s, or in no orbital, as between the atoms. Most metals' empty p shells aren't projected on, so their neighbours' counts and shares take in part of that weight.", "The remaining notes are on the crystal's structure and ground state.", "r²SCAN puts the magnetic metals Cr, Fe and Co too low in energy beside many of their compounds, so one that has been made can seem unstable, most of all where that element is among its competing phases.", "r²SCAN can give a metal moments that are too large, or that the real one lacks, and can choose the wrong order."], "structure": {"cell": {"a": 4.96, "b": 3.831, "c": 6.626}, "sites": [["Co", "2a", 0, 0, 0], ["Co", "2e", 0.25, 0, 0.3413], ["Cu", "2d", 0, 0.5, 0.5], ["Ge", "2e", 0.25, 0, 0.6968], ["Ge", "2f", 0.25, 0.5, 0.1217]], "relaxed_in": "r²SCAN", "starting_structure": "a calculated one from the Materials Project"}, "values": {"filled_shells": {"Co 3d": {"electrons_per_atom": 8.0, "centre_eV": -2.04, "lower_mark_eV": -4.4, "upper_mark_eV": -0.6}, "Cu 3d": {"electrons_per_atom": 9.7, "centre_eV": -3.53, "lower_mark_eV": -4.9, "upper_mark_eV": -2.1}, "Ge 4s": {"electrons_per_atom": 1.5, "centre_eV": -9.49, "lower_mark_eV": -11.7, "upper_mark_eV": -4.6}, "Ge 4p": {"electrons_per_atom": 2.9, "centre_eV": -4.31, "lower_mark_eV": -7.8, "upper_mark_eV": -1.5}}, "states_at_the_fermi_level_per_eV_per_atom": 0.41, "mean_states_per_eV_per_atom_in_ranges_from_the_fermi_level": {"−1.5 to 0 eV": 1.0, "−0.3 to 0 eV": 0.44, "0 to 0.3 eV": 0.39, "0 to 1.5 eV": 0.47}, "shares_at_the_fermi_level_percent": {"Co 3d": 64, "Ge 4p": 22, "Cu 3d": 5, "Ge 4s": 3, "the rest": 6}, "states_at_the_fermi_level_per_eV_per_atom_of_its_element": {"Co 3d": 0.66, "Cu 3d": 0.092, "Ge 4s": 0.03, "Ge 4p": 0.22}}, "ground_state": {"method": "r²SCAN", "program": "our DFT code", "energy_above_hull_meV_per_atom": 25, "magnetic_order": "ferromagnetic"}, "notes_on_the_results": {"notes": ["Within 1.5 eV of the Fermi level the density of states, per eV and atom and averaged over about 0.1 eV, is highest (1.46) at −0.80 eV. Within 1.5 eV of the Fermi level it is lowest (0.38) at +0.20 eV."]}, "run_times": {"this_property": ["Our DFT code, r²SCAN single point with density of states, 2 runs (10 atoms, 2,210-point k-mesh for the density of states, spin-polarised): 44 s (378 k-points) and 81 s (1,232 k-points) on 16 vCPUs (AMD EPYC)."]}}